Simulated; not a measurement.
{"formula": "In2AsP", "space_group": "R3m", "property": "point defect", "of": {"defect": "Sn on In's site", "site": ["In", "3a", 0, 0, 0]}, "method": {"name": "r²SCAN+rVV10 supercell at one k-point, searched from several starting structures in PBEsol, corrected for its size, and set against HSE06's band edges", "program": "VASP 6.6.1, with our DFT code for the band edges and the permittivity, and pydefect 0.10.1 for the correction", "known_error": "Twenty donors' levels were 0.15 eV from measured ones on average, but the seven deeper than 0.1 eV were 0.4 off and the worst 1.4; formation energies were 0.5 eV off for Schottky and Frenkel pairs, nearly all in halides, and a like calculation of neutral oxygen vacancies was 0.8 eV off."}, "notes": ["Only the nearest neighbours are listed, so longer bonds may be left out."], "caution": "Some of these results are doubtful; see the notes after them.", "values": {"host_band_gap_eV": 0.83, "stable_charges": [1, 0], "transition_levels": [{"charges": "+1/0", "above_valence_band_eV": 0.82, "below_conduction_band_eV": 0.01, "kind": "shallow donor"}], "formation_energy_with_fermi_level_at_valence_band_top_eV": {"+1": -0.62, "0": 0.21}, "formation_energy_with_fermi_level_in_mid_gap_eV": -0.2, "growth_for_these_energies": {"favours_the_defect": "most", "chemical_potentials_from_elements_at_0_K_eV": {"Sn": -0.07, "In": -0.62}, "in_equilibrium_with": ["the phases into which the crystal would decompose, in its place", "solid InP from the Materials Project", "solid SnAs from the Materials Project"]}}, "structure": {"cell": {"a": 4.23, "c": 20.728}, "sites": [["In", "3a", 0, 0, 0], ["In", "3a", 0, 0, 0.4955], ["As", "3a", 0, 0, 0.6224], ["P", "3a", 0, 0, 0.1231]], "relaxed_in": "r²SCAN+rVV10", "starting_structure": "a calculated one from the Alexandria database"}, "ground_state": {"method": "r²SCAN+rVV10", "program": "our DFT code", "energy_above_hull_meV_per_atom": 6, "magnetic_order": "none"}, "notes_on_the_results": {"notes": ["Charges from +1 to −1 were calculated, in a supercell of 48 atoms whose images lie 11.2 Å apart. There, at one mean-value k-point, away from Γ, VASP relaxed twelve defect structures with PBEsol, and then, with r²SCAN+rVV10, the best at each charge that the defect held. A relaxation stops, often at its first step in the second functional, once it is predicted to gain under 4 meV more in the first or 8 meV in the second, and that gain is counted. One that runs out of steps may have up to 50 meV left. The size correction (after Kumagai and Oba) uses a static permittivity of 13.9 to 14.0 by axis. Across a direct gap of only 0.54 eV that permittivity may be too large, and so the correction too small. Of two sites it is on the one that is lowest at a charge of +1, by 0.15 eV in PBEsol. Its other charges were started only there, and on another site its levels may differ.", "Aligned by the mean electrostatic potential, HSE06's valence-band top lies 0.18 eV below r²SCAN+rVV10's, and its conduction-band bottom 0.14 eV above r²SCAN+rVV10's, whose gap is 0.51 eV with the supercell's settings. Unless it is said below, a deep level stays put while those edges move, so its depth changes by that edge's shift.", "The level (+1/0) is shallow: no deeper state of its electron was found by a search that began in PBEsol, and a hydrogen-like model with a calculated band mass of 0.069 free-electron masses binds it by under 0.01 eV.", "At a charge of +1, it has 1 P at 2.53 Å and 3 As at 2.60 Å, where In had 1 P at 2.55 Å and 3 As at 2.61 Å.", "These energies put the crystal 6 meV per atom above its competing phases of other formulas, which is within the functional's error, so it is taken as level with them, which narrows the chemical potentials' range or fixes them.", "With the Fermi level at the valence-band top, the formation energy is 2.69 eV at a charge of −1. By these runs that charge is never stable, and in a larger cell the defect may not keep it.", "With the Fermi level less than 0.62 eV above the valence-band top its energy is below zero, so it would form until it had pushed the Fermi level back.", "Another form of this crystal is 4 meV per atom lower, so this one may be unstable to a distortion that this supercell can't hold.", "The remaining notes are on the crystal's structure and ground state.", "At its size, the gap in r²SCAN+rVV10 is typically 20 to 40% too narrow, by our tests, and can be under half the real one."]}, "run_times": {"this_property": ["Our DFT code, r²SCAN single point, 2 runs (4 atoms): 6 s (108 k-points) and 7 s (392 k-points) on 4 vCPUs (AMD EPYC).", "Our DFT code, r²SCAN single point with band energies, 5 runs (4 atoms): from 6 s (242 k-points, bands at 19 k-points) to 13 s (242 k-points, bands at 150 k-points) on 4 vCPUs (AMD EPYC), summing to 38 s.", "Our DFT code, HSE06 single point with band energies (4 atoms, 196 k-points, bands at 2 k-points): 26 s on 16 vCPUs (AMD EPYC).", "Our DFT code, r²SCAN DFPT Γ-point phonons, permittivity and Born charges with their ground state (4 atoms, 392 k-points, further k-points of its own for the field's response): 47 s on 16 vCPUs (AMD EPYC).", "pydefect, finite-size charge corrections, 11 runs: 2 to 3 s each on 4 vCPUs (AMD EPYC), summing to 28 s.", "Its runs, timed or not, include those on the perfect crystal, and any on an element, but not those behind its hull of competing phases."]}}